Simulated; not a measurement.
{"what": "Modifying a surface, as before an etch: added HF, on bare InP(110)", "coverage": "6 HF molecules in the cell, which is 4.1 per nm², or 1 for each (1×1) cell of the unreconstructed face", "series": "The coverage changes, through 1, 3, 6, 9 and 12 in the cell.", "method": "Plane-wave PAW DFT in our DFT code, with a smooth cutoff centred on 570 eV, a Γ-centred 3×3 mesh, a dipole correction, and Gaussian smearing of 0.02 eV, extrapolated to zero. Slabs and gases were relaxed in r²SCAN+rVV10. RPBE, rev-vdW-DF2 and HSE06 are single points on the r²SCAN+rVV10 structures and lattice, and of those only rev-vdW-DF2 has dispersion. The cell keeps the untreated lattice, so a modified layer can be strained. Energies have no zero-point, thermal or spin–orbit terms, and none is a barrier. Each slab's energy had a search for lower electronic states, spin-polarised ones included (a lighter one in HSE06). Each gas is the lowest of a few shapes, in each functional's own lowest spin, which needn't be the measured ground state.", "starting_surface": "In₃₀P₃₀, over 147.0 Å². The slab was cut from the bulk crystal, with 5 atomic layers and a bare, relaxed back. The lowest 2 are held.", "search": "Basin hopping with short anneals, on the learned potentials PET-MAD-XS and PET-MAD-S (1.6), which have no spin, tried 14,704 structures, with the added atoms on the surface, in its bonds and beneath it. From the lowest, 200 more were tried on another learned potential. The lowest structures on like materials and with other added elements were also tried here, first on a learned potential. The surface's own atoms could move, but none was added or lost. A structure didn't count if a molecule had come off (but for a hydride that hydrogen bonds hold), if two like added atoms had bonded, if one lay among the held atoms, or if it stood over 6 Å above the starting top. DFT calculated 20 of them and relaxed 14, with PET-MAD-S choosing the optimiser's steps. The lowest in this cell needn't be the real surface's form, nor one that it can reach.", "known_errors": "This kind's check against measurements passed for structures, and missed for energies and levels. In r²SCAN+rVV10, 25 bond lengths of adatoms on metals, Si and Ge were off by a mean 1.3% (0.03 Å), and the commonest site was right in all 30 layers, though for I on Ni(100) the lowest structure was a rebuilt one, and not the measured overlayer. It overbound H, O, Cl and I on metals by a mean 12% of the bond to the free atom (0.41 eV in 14 cases, against a mark of 8%), and by 28% in the four with a halogen. On those 14, rev-vdW-DF2 erred by 12% and RPBE by 5%. They take the lowest calculated coverage, which can be below the measured one. In r²SCAN+rVV10, eight changes of a work function, ionisation energy or electron affinity were off by a mean 38% (0.51 eV, against a mark of 25%), and 11 of 12 measured signs were right. The largest error was 87% (2.6 eV), for O on diamond, where the search found a rebuilt layer that the real surface needn't have. No binding energy was checked on a semiconductor. Against nine measured enthalpies of reactions among main-group gases, the bare electronic energies were off by a mean 2% (0.16 eV) in r²SCAN+rVV10, 8% in RPBE, 5% in rev-vdW-DF2 and 2% in HSE06. Against four of tungsten's fluorides, which also lack spin–orbit coupling, r²SCAN+rVV10 overbound by a mean 7% (0.9 eV). Removal energies haven't been checked against measurements, and aren't etch rates. They can jump by several eV between coverages, with how well the hole heals. Of about 1,600 whose remaining atoms another calculation also reached, a fifth were over 10% lower with the rest in its lowest known form. RPBE's removal energies can be far below the others'. In one test each on Si, TiN and HfO₂, relaxing the slabs in RPBE at its own volume raised them by 1, 5 and 19% (up to 0.65 eV), which closed under a fifth of that difference. A second search, twice as hard and from another seed, ended over 0.05 eV a cell above or below the first in 3 of 78 plain overlayers, and in 33 of 76 rebuilt layers. Those 33 differed by a median 3% of the mean reaction energy (0.04 eV), and four by over 10%. On the same structures and one k-point, VASP differed from our DFT code by a mean 0.7% in both 173 reaction energies (0.01 eV) and 100 removal energies (0.03 eV). Lower structures can still have been missed. A rebuilt layer's shift of levels depends on the structure that its search ended in, which all the methods share. In 76 such layers a second search moved it by a mean 22% (0.24 eV) in r²SCAN+rVV10, and by up to 2 eV, with a change of sign. It moved 78 plain overlayers' shifts by a mean 4%, and seven of those by 0.05 to 0.5 eV.", "lowest_structure_in_r²SCAN+rVV10": "Back bonds broken in the cell: 2. Added atoms that lie beneath a neighbour: 2. Atoms other than H, N, O, S and halogens that lie over 1.2 Å from the starting places that they best match: 2 P (up to 2.4 Å). Still whole: 0 of the 6 HF.", "reaction_energies_eV (negative is downhill)": [{"reaction": "HF(g) → HF(surface, split or whole)", "mean_from_the_starting_surface": {"r²SCAN+rVV10": -1.21, "RPBE": -0.7, "rev-vdW-DF2": -1.0, "HSE06": -0.9}, "methods_on_its_sign": "they agree", "mean_from_3_to_6_in_the_cell": {"r²SCAN+rVV10": -1.23, "RPBE": -0.72, "rev-vdW-DF2": -1.02, "HSE06": -0.94}}], "taking_off_an_atom": {"about": "The energy to take one atom of the surface into the gas, alone or with ligands from within 5 Å. PET-MAD-S ranked up to 12 unlike atoms that have enough within that reach, mostly with only their own and the nearest others, and DFT relaxed what the easiest of those left behind. That had no further search, so each value is an upper bound on its reaction's energy in this cell. A lone atom was taken from a modified site. Bonds and moves are net changes, since a like atom can drop into the hole. Only these products were tried.", "from_this_surface": [{"leaves_as": "InF(g)", "its_unpaired_electrons_in_r²SCAN+rVV10": 0, "energy_eV": {"r²SCAN+rVV10": 3.02, "RPBE": 1.56, "rev-vdW-DF2": 2.2, "HSE06": 2.5}, "methods_on_the_sign": "they agree", "bonds_cut": {"In–P": 3, "In–F": 1}, "net_bonds_gained_by_the_rest": {"P–P": 1}, "its_ligands": "It had 1 of its 1 ligand already.", "atoms_tried": 4, "largest_move_of_the_rest_Å": 1.97}, {"leaves_as": "InF₃(g)", "its_unpaired_electrons_in_r²SCAN+rVV10": 0, "energy_eV": {"r²SCAN+rVV10": 4.59, "RPBE": 2.5, "rev-vdW-DF2": 3.73, "HSE06": 3.68}, "methods_on_the_sign": "they agree", "bonds_cut": {"In–P": 3, "In–F": 5}, "net_bonds_gained_by_the_rest": {"In–P": 1, "In–F": 1}, "its_ligands": "It had 1 of its 3 ligands, and took 2 from other atoms.", "atoms_tried": 3, "largest_move_of_the_rest_Å": 3.05}, {"leaves_as": "PF₃(g)", "its_unpaired_electrons_in_r²SCAN+rVV10": 0, "energy_eV": {"r²SCAN+rVV10": 2.82, "RPBE": 0.86, "rev-vdW-DF2": 1.79, "HSE06": 1.82}, "methods_on_the_sign": "they agree", "bonds_cut": {"In–P": 2, "P–H": 1, "In–F": 6}, "net_bonds_gained_by_the_rest": {"In–H": 1, "In–In": 1, "In–F": 1}, "its_ligands": "It had none of its 3 ligands, and took 3 from other atoms.", "atoms_tried": 3, "largest_move_of_the_rest_Å": 1.8}], "from_the_starting_surface": [{"leaves_as": "In(g)", "its_unpaired_electrons_in_r²SCAN+rVV10": 1, "energy_eV": {"r²SCAN+rVV10": 5.54, "RPBE": 4.17, "rev-vdW-DF2": 4.62, "HSE06": 5.3}, "methods_on_the_sign": "they agree", "bonds_cut": {"In–P": 3}, "net_bonds_gained_by_the_rest": {"P–P": 2, "In–P": -2}, "atoms_tried": 2, "largest_move_of_the_rest_Å": 1.55, "with_the_rest_in_its_lowest_known_form": {"about": "Another calculation reached a lower structure of the remaining atoms, by taking InO off the surface with added O (1 in the cell). Getting there from this one may take several hops, which weren't calculated.", "energy_eV": {"r²SCAN+rVV10": 5.02, "RPBE": 3.9, "rev-vdW-DF2": 4.41, "HSE06": 4.75}}}]}, "the_modified_layer": {"about": "All in r²SCAN+rVV10, as means over each group. For the surface's own atoms, two numbers are the values before and after the modification. Bonds are judged by distance. A back bond joins two of the starting surface's atoms, other than H and terminal groups, and counts as broken once it's 25% longer or another atom has gone into it. ICOHP (more negative for a stronger covalent bond, and not a bond energy) and the bond order ICOBI come from our DFT code's own, still provisional projection, and compare only between bonds of the same elements. Bader's charges are left out where their basins are in doubt. Löwdin's depend on the projection, and show only trends.", "added_atoms": [{"atoms": "2 F, bonded to 1 In", "height_over_those_Å": 1.43, "Bader_charge_e": -0.76, "Löwdin_charge_e": -0.58, "F–In": {"length_Å": 1.992, "ICOHP_eV": -4.97, "ICOBI": 0.56}}, {"atoms": "2 F, bonded to 2 In", "height_over_those_Å": 0.58, "Bader_charge_e": -0.8, "Löwdin_charge_e": -0.52, "F–In": {"length_Å": 2.14, "ICOHP_eV": -3.23, "ICOBI": 0.33}}, {"atoms": "2 F, bonded to 2 In, with at least one of those over 0.6 Å above it", "height_over_those_Å": -0.27, "Bader_charge_e": -0.82, "Löwdin_charge_e": -0.52, "F–In": {"length_Å": 2.155, "range_Å": [2.11, 2.2], "ICOHP_eV": -3.0, "ICOBI": 0.3}}, {"atoms": "6 H, bonded to 1 P", "height_over_those_Å": 0.65, "Bader_charge_e": -0.47, "Löwdin_charge_e": 0.07, "H–P": {"length_Å": 1.42, "ICOHP_eV": -6.44, "ICOBI": 0.96}}], "lowest_and_highest_added_atom_over_the_starting_top_Å": [-1.66, 1.2], "mean_distance_to_the_nearest_like_added_atom_Å": {"H": 4.2, "F": 3.7}, "the_surface's_atoms": [{"atoms": "6 In, bonded to 1 F of the added atoms", "rise_Å": 0.39, "Bader_charge_e": [0.87, 1.19], "change_of_Löwdin_charge_e": 0.2, "back_bonds_an_atom": {"before": 3.0, "kept": 3.0}, "kept_back_bonds": {"to": "P", "length_Å": [2.512, 2.551], "ICOHP_eV": [-4.89, -4.52], "ICOBI": [0.911, 0.803]}}, {"atoms": "2 In, bonded to 2 F of the added atoms", "rise_Å": -0.24, "Bader_charge_e": [0.93, 1.33], "change_of_Löwdin_charge_e": 0.37, "back_bonds_an_atom": {"before": 4.0, "kept": 3.0, "broken": 1.0}, "kept_back_bonds": {"to": "P", "length_Å": [2.563, 2.547], "ICOHP_eV": [-4.35, -4.47], "ICOBI": [0.75, 0.751]}}, {"atoms": "6 P, bonded to 1 H of the added atoms", "rise_Å": 0.34, "Bader_charge_e": [-0.83, -0.08], "change_of_Löwdin_charge_e": 0.17, "back_bonds_an_atom": {"before": 3.0, "kept": 2.7, "broken": 0.3}, "kept_back_bonds": {"to": "In", "length_Å": [2.524, 2.569], "ICOHP_eV": [-4.86, -4.45], "ICOBI": [0.928, 0.801]}}], "broken_back_bonds_in_the_cell": 2}, "levels_eV": {"about": "The edges are the highest filled and lowest empty levels on the mesh, from the vacuum over the top face. The whole slab's are often states of its untreated back, so the upper half's take only levels with a third or more of their weight above about the starting slab's middle, and can jump by 1 eV or more as a level crosses that share. They are a thin slab's, which may be surface states, and aren't the bulk's ionisation energy or electron affinity.", "edges": {"r²SCAN+rVV10": {"before": {"whole_slab": [-5.41, -4.01], "upper_half": [-5.41, -4.01]}, "after": {"whole_slab": [-5.61, -4.15], "upper_half": [-6.02, -4.15]}}, "HSE06": {"before": {"whole_slab": [-5.6, -3.83], "upper_half": [-5.6, -3.83]}, "after": {"whole_slab": [-5.84, -4.0], "upper_half": [-6.27, -4.0]}}}, "rise_of_the_vacuum_level_over_the_held_atoms'_potential": {"r²SCAN+rVV10": 0.14, "RPBE": 0.19, "rev-vdW-DF2": 0.18, "HSE06": 0.18}}, "other_structures": {"others_that_r²SCAN+rVV10_relaxed_to_within_0.01_to_0.2_eV_a_cell": 3, "some_with_other_sites_or_bonds (which needn't be the next lowest)": [{"r²SCAN+rVV10_energy_above_this_one_eV_a_cell": 0.06, "added_atoms": "6 H bonded to 1 P; 4 F bonded to 2 In, with at least one of those over 0.6 Å above it; 2 F bonded to 1 In. Broken bonds of the surface's own: 2."}, {"r²SCAN+rVV10_energy_above_this_one_eV_a_cell": 0.52, "added_atoms": "6 F bonded to 1 In; 6 H bonded to 1 P. Broken bonds of the surface's own: 0."}]}, "structure": {"about": "Relaxed in r²SCAN+rVV10, in Cartesian Å, and without its 24 deepest atoms.", "cell": [[12.486, 0.0, 0.0], [0.0, 11.772, 0.0], [0.0, 0.0, 28.0]], "added": ["F 8.27 10.25 11.98", "F 8.37 4.36 11.98", "H 2.00 10.05 11.90", "H 2.16 4.16 11.90", "H 10.29 2.10 11.75", "H 6.35 7.99 11.75", "H 10.35 8.07 11.66", "H 6.30 2.18 11.66", "F 1.15 7.92 10.01", "F 3.01 2.03 10.01", "F 0.61 1.57 9.12", "F 3.55 7.45 9.12"], "others": ["P 1.98 11.45 12.20", "P 2.18 5.56 12.19", "P 10.40 1.28 10.60", "P 6.25 7.17 10.60", "P 10.48 7.18 10.57", "P 6.16 1.29 10.57", "In 3.84 0.16 10.55", "In 0.33 6.05 10.55", "In 8.28 11.63 10.55", "In 8.37 5.75 10.55", "In 0.16 0.01 10.46", "In 4.00 5.89 10.46", "In 10.52 2.90 8.55", "In 6.13 8.78 8.55", "P 4.13 10.40 8.52", "P 0.04 4.51 8.52", "In 10.38 8.75 8.49", "In 6.26 2.86 8.49", "P 8.28 10.19 8.48", "P 8.37 4.31 8.48", "P 12.42 10.26 8.44", "P 4.23 4.37 8.44", "In 2.08 8.88 8.31", "In 2.08 2.99 8.31", "In 8.36 11.73 6.44", "In 8.29 5.84 6.44", "In 12.48 0.02 6.42", "In 4.17 5.90 6.42", "P 10.42 1.50 6.40", "P 6.23 7.39 6.40", "In 4.21 0.01 6.40", "In 12.44 5.90 6.39", "P 10.35 7.35 6.37", "P 6.29 1.46 6.37", "P 2.05 7.33 6.31", "P 2.11 1.45 6.30"]}, "run_times": ["r²SCAN+rVV10 relaxation of the starting surface in our DFT code, with other functionals' single points (60 atoms): 1,436 s on 16 vCPUs (AMD EPYC 9755).", "r²SCAN+rVV10 relaxations of a gas in our DFT code, with other functionals' single points, 5 runs (1 to 4 atoms): 107 to 1,851 s each on 8 vCPUs (AMD EPYC, Intel Xeon).", "relaxations with the treatment undone, on the learned potential PET-MAD-S (1.6): 29 s on 16 vCPUs (Intel Xeon).", "r²SCAN+rVV10 relaxations of the surfaces that products leave behind, in our DFT code, with other functionals' single points (59 atoms): 3,367 s on 16 vCPUs (AMD EPYC).", "HSE06 single points in our DFT code, from r²SCAN+rVV10's states (59 atoms): 3,872 s on 32 vCPUs (AMD EPYC 9755).", "basin hopping on the learned potentials PET-MAD-XS and PET-MAD-S (1.6), 2 runs (72 atoms): 1,614 to 2,305 s each on 16 vCPUs (AMD EPYC).", "random changes to structures, with no calculation: 6 s on 4 vCPUs (AMD EPYC).", "relaxations with a learned potential, and not DFT, 3 runs (72 atoms): 1 to 32 s each on one shared H100.", "r²SCAN+rVV10 relaxations of a coverage's candidates in our DFT code, with other functionals' single points (72 atoms): 4,139 s on 16 vCPUs (Intel Xeon).", "r²SCAN+rVV10 relaxations of the surfaces that products leave behind, in our DFT code, with other functionals' single points, 2 runs (70 atoms): 931 to 2,552 s each on 32 vCPUs (AMD EPYC, AMD EPYC 9755).", "HSE06 single points in our DFT code, from r²SCAN+rVV10's states, 2 runs (70 to 72 atoms): 69 to 134 s each on one H100."]}